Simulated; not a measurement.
{"material": "amorphous SiO₂/largely crystalline HfO₂ with an oxide layer of 75% Li and 25% Mo", "family": "dipole layers between amorphous silica and largely crystalline hafnia", "design": {"dopant": "Mo", "codopant": "Li", "share": 75}, "added_cations_1e14_per_cm2": {"Li": 5.44, "Mo": 1.81}, "method": "Learned potentials made this structure. NEP89 quenched the two films, and PET-MAD relaxed them, and then, with every mass set to 25 u, melted the middle of the stack at 5000 K, held it at 3200 K for 4.5 ps, cooled it to 1400 K in 9 ps and then to 100 K, and relaxed it. r²SCAN at 500 eV (PAW, Γ point, dipole correction) then relaxed it for up to 12 steps, towards 0.12 eV/Å. Atoms tagged 0 stayed where the potentials put them, and those tagged 2 moved as one body. The undoped stacks' and crystalline oxides' values were calculated beforehand in the DFT code, with the same PAW files. A threshold shift is the vacuum step of a blank, which is the same stack with a layer of HfO₂, less this stack's.", "check_against_measurements": "This method missed its check: for six elements, differences between mean shifts were 0.32 V off, where 0.25 was allowed and predicting no change gives 0.44. That supports a large change's direction, and not its size. The other quantities are unchecked. No measured shift was compared for Li. No measured shift was compared for Mo.", "limits": "There is no silicon channel, gate metal or fixed charge, and the layer was put at the interface by hand. The potentials have no explicit long-range electrostatics. PET-MAD's energies favour large dipoles more than r²SCAN's do, so it probably exaggerates differences between layers. The slab's free faces can set its gap. The melt's height is fixed by an assumed volume for each oxide, which the added thickness mostly repeats.", "note": "This is one small glass. Its step scatters from glass to glass by 0.6 to 1.2 V, depending on the layer, so only the mean of many is a prediction. A state's shares are as the DFT code divides it among the atoms, and another division would give other shares.", "zero_of_the_shifts": "The blank only adds HfO₂ to HfO₂, which should shift nothing, yet its vacuum step lies 0.26 ± 0.05 V from that of the stack with no layer, for an unknown cause. So the zero of these shifts is unsure by about that much, and those from the blank were mostly more negative than the measured ones.", "threshold_shift_of_all_cells_V": {"mean": -0.818, "standard_error": 0.082, "cells": 128, "mean_from_the_stack_with_no_layer": -0.553}, "r2SCAN": {"vacuum_step_hafnia_less_silica_eV": -1.11, "slab_gap_eV": 3.335, "highest_filled_state_shares": {"Si": 0.02, "O": 0.95, "Hf": 0.03, "Li": 0.01, "Mo": 0.0}, "lowest_empty_state_shares": {"Si": 0.01, "O": 0.4, "Hf": 0.02, "Li": 0.01, "Mo": 0.55}, "threshold_shift_V": -0.756, "largest_force_left_eV_per_angstrom": 0.107, "dopants": {"Li": {"effective_coordination_number": 3.46, "oxygen_bond_angstrom": 1.999, "share_of_its_oxygens_on_Si": 0.39, "share_of_its_oxygens_on_Hf": 0.61}, "Mo": {"effective_coordination_number": 3.81, "oxygen_bond_angstrom": 1.758, "share_of_its_oxygens_on_Si": 0.25, "share_of_its_oxygens_on_Hf": 0.25}}, "Si_O_Si_bridges": 44, "oxygens_on_one_Si": 8, "O_O_bonds": 0}, "structure_from_the_learned_potentials": {"cell_angstrom": [10.5, 10.5, 28.0], "elements": "Si O O O O Si O Si O O O O O O O O Si O O O O Si Si O Si Si Si Si O O O O O O O O O Si O O O Si Si O O O Si O Si Si Si Si O O Si O O O O O O O Si Si O O Si Si O Si O O O O O O O Hf O O O O O O Hf Hf Hf Hf Hf Hf Hf O O Hf Hf Hf Hf Hf Hf Hf Hf Hf Hf O O O O O Hf O O O Hf O O Hf O O O O O O O O O O O O O Hf O O Hf O O O O O Hf O O O O O O Li O Li Li O O O O Li O Mo O O Li Li Mo", "tags": "00000110011001011111111110001000100000011011111001110100100101001111111022111212111212111222212111111221221221112122111222122212221122221112211211111111111111111", "positions_angstrom": [[9.438, 1.567, 7.167], [3.667, 6.087, 7.327], [10.252, 8.343, 5.547], [7.912, 2.169, 7.32], [0.241, 3.894, 8.449], [10.184, 8.868, 11.666], [2.76, 4.389, 14.076], [0.986, 3.529, 7.075], [6.335, 0.138, 7.082], [7.66, 7.743, 10.002], [3.597, 3.54, 11.671], [3.45, 8.221, 8.85], [4.907, 9.695, 5.19], [0.762, 2.297, 10.76], [9.073, 8.654, 8.046], [0.526, 7.552, 12.401], [1.122, 6.117, 11.755], [4.51, 1.085, 11.023], [0.945, 5.82, 10.177], [4.858, 2.1, 13.46], [0.106, 10.402, 11.218], [6.124, 8.088, 10.266], [3.472, 4.827, 12.672], [0.795, 9.802, 14.075], [10.233, 5.023, 9.45], [6.342, 1.71, 7.437], [2.511, 9.424, 8.26], [1.383, 8.343, 5.75], [6.143, 8.307, 11.9], [2.467, 2.821, 7.198], [5.47, 8.047, 7.13], [5.261, 2.635, 6.621], [7.627, 6.372, 13.792], [9.355, 0.16, 6.387], [1.267, 4.969, 6.401], [10.402, 2.577, 6.312], [9.43, 6.233, 8.787], [3.481, 10.419, 5.602], [10.253, 1.352, 8.561], [1.825, 10.458, 9.331], [5.367, 6.852, 9.494], [2.72, 5.62, 6.08], [5.846, 2.678, 14.6], [9.406, 4.161, 10.568], [6.084, 1.626, 9.074], [7.002, 0.286, 11.421], [8.794, 2.851, 14.17], [7.583, 8.795, 5.802], [6.082, 9.27, 6.267], [5.847, 0.545, 10.275], [3.902, 2.023, 12.179], [9.054, 7.686, 9.268], [2.229, 6.995, 5.317], [8.751, 8.99, 12.386], [9.071, 9.065, 6.458], [2.196, 9.582, 5.032], [9.631, 2.577, 12.815], [1.453, 8.596, 7.356], [3.56, 4.339, 5.414], [5.657, 9.534, 9.662], [3.37, 10.364, 7.242], [10.21, 8.197, 10.213], [4.518, 7.212, 8.139], [3.714, 2.834, 6.101], [6.8, 9.78, 13.999], [0.563, 4.685, 12.414], [7.195, 9.529, 12.504], [10.376, 3.382, 11.631], [2.515, 1.299, 12.693], [0.58, 0.858, 9.942], [2.7, 6.097, 12.0], [3.457, 1.497, 5.171], [0.422, 9.748, 20.942], [3.926, 1.974, 21.15], [9.229, 5.774, 18.544], [9.07, 1.773, 15.314], [3.823, 0.866, 17.297], [7.425, 0.502, 22.531], [5.603, 3.375, 19.289], [7.42, 9.748, 20.944], [4.046, 5.958, 17.243], [7.286, 5.853, 16.648], [2.124, 3.335, 19.341], [5.672, 6.909, 22.962], [7.492, 4.696, 18.782], [3.924, 0.5, 22.529], [9.205, 2.195, 17.325], [7.362, 9.738, 18.805], [2.329, 7.378, 17.366], [2.173, 8.339, 21.426], [9.174, 3.092, 21.446], [9.171, 4.466, 22.915], [2.174, 1.652, 22.966], [5.704, 7.337, 17.388], [5.673, 8.339, 21.426], [0.577, 9.735, 18.822], [2.117, 1.975, 17.703], [5.496, 2.118, 17.538], [4.077, 5.603, 15.197], [3.938, 4.697, 18.85], [3.967, 9.975, 18.814], [7.422, 5.758, 22.541], [3.922, 5.759, 22.54], [5.634, 8.558, 19.276], [9.172, 6.908, 22.961], [5.672, 9.713, 22.893], [7.318, 8.498, 17.247], [2.171, 4.466, 22.915], [5.674, 3.091, 21.447], [3.47, 9.935, 14.683], [3.769, 3.313, 17.439], [0.236, 0.931, 17.776], [0.422, 5.758, 22.539], [1.976, 5.835, 18.649], [3.921, 4.499, 20.961], [0.424, 0.502, 22.529], [7.402, 3.264, 17.386], [7.242, 3.043, 13.826], [0.655, 8.477, 17.261], [0.422, 4.5, 20.96], [5.673, 4.467, 22.915], [7.423, 4.5, 20.96], [2.259, 8.538, 19.299], [0.423, 1.977, 21.151], [9.176, 9.711, 22.894], [2.172, 6.908, 22.96], [2.222, 0.546, 19.153], [3.923, 7.222, 21.144], [0.422, 7.222, 21.143], [9.173, 8.338, 21.426], [9.339, 4.286, 14.845], [9.642, 7.018, 15.538], [2.175, 3.091, 21.446], [9.174, 1.651, 22.968], [7.423, 7.222, 21.143], [7.425, 1.976, 21.152], [9.216, 3.242, 19.278], [5.74, 0.6, 18.873], [0.359, 4.638, 18.86], [5.676, 1.651, 22.968], [2.174, 9.713, 22.895], [0.498, 3.5, 17.189], [9.216, 8.878, 19.278], [3.918, 9.747, 20.941], [2.252, 6.684, 15.499], [9.261, 7.63, 17.614], [3.99, 8.583, 17.311], [1.144, 4.164, 15.034], [0.818, 7.822, 14.65], [8.076, 0.634, 17.632], [5.281, 7.236, 15.325], [5.304, 3.949, 15.423], [5.854, 5.875, 18.876], [5.887, 7.002, 13.37], [4.817, 5.521, 13.216], [8.392, 5.876, 15.224], [1.811, 1.613, 15.566], [6.088, 1.504, 15.692], [5.23, 9.201, 14.905], [7.591, 0.238, 15.467], [2.121, 0.408, 14.282]]}, "structure_after_r2SCAN": {"cell_angstrom": [10.5, 10.5, 28.0], "elements": "Si O O O O Si O Si O O O O O O O O Si O O O O Si Si O Si Si Si Si O O O O O O O O O Si O O O Si Si O O O Si O Si Si Si Si O O Si O O O O O O O Si Si O O Si Si O Si O O O O O O O Hf O O O O O O Hf Hf Hf Hf Hf Hf Hf O O Hf Hf Hf Hf Hf Hf Hf Hf Hf Hf O O O O O Hf O O O Hf O O Hf O O O O O O O O O O O O O Hf O O Hf O O O O O Hf O O O O O O Li O Li Li O O O O Li O Mo O O Li Li Mo", "tags": "00000110011001011111111110001000100000011011111001110100100101001111111022111212111212111222212111111221221221112122111222122212221122221112211211111111111111111", "positions_angstrom": [[9.438, 1.567, 7.167], [3.667, 6.087, 7.327], [10.252, 8.343, 5.547], [7.912, 2.169, 7.32], [0.241, 3.894, 8.449], [10.348, 8.86, 11.593], [3.104, 4.608, 14.14], [0.986, 3.529, 7.075], [6.335, 0.138, 7.082], [7.69, 7.743, 10.002], [3.98, 3.666, 11.795], [3.45, 8.221, 8.85], [4.907, 9.695, 5.19], [0.921, 2.319, 10.706], [9.073, 8.654, 8.046], [0.769, 7.607, 12.259], [1.363, 6.164, 11.66], [4.752, 1.162, 11.172], [1.066, 5.866, 10.09], [5.313, 2.199, 13.548], [0.218, 10.423, 11.209], [6.164, 8.113, 10.3], [3.769, 5.011, 12.707], [1.289, 9.889, 14.362], [10.304, 5.059, 9.454], [6.342, 1.71, 7.437], [2.511, 9.424, 8.26], [1.383, 8.343, 5.75], [6.303, 8.368, 11.936], [2.467, 2.821, 7.198], [5.47, 8.047, 7.13], [5.261, 2.635, 6.621], [8.182, 6.366, 13.839], [9.355, 0.16, 6.387], [1.267, 4.969, 6.401], [10.402, 2.577, 6.312], [9.43, 6.233, 8.787], [3.481, 10.419, 5.602], [10.253, 1.352, 8.561], [1.869, 10.484, 9.307], [5.379, 6.895, 9.51], [2.72, 5.62, 6.08], [6.287, 2.798, 14.703], [9.57, 4.208, 10.648], [6.11, 1.633, 9.07], [7.237, 0.288, 11.318], [9.278, 2.895, 14.293], [7.583, 8.795, 5.802], [6.082, 9.27, 6.267], [5.975, 0.569, 10.296], [4.268, 2.164, 12.331], [9.079, 7.692, 9.264], [2.229, 6.995, 5.317], [8.931, 8.952, 12.346], [9.071, 9.065, 6.458], [2.196, 9.582, 5.032], [10.01, 2.608, 12.883], [1.453, 8.596, 7.356], [3.56, 4.339, 5.414], [5.672, 9.561, 9.723], [3.37, 10.364, 7.242], [10.278, 8.234, 10.129], [4.518, 7.212, 8.139], [3.714, 2.834, 6.101], [7.111, 9.913, 13.952], [0.869, 4.724, 12.343], [7.414, 9.576, 12.449], [10.624, 3.425, 11.635], [2.865, 1.485, 12.888], [0.642, 0.887, 9.921], [2.947, 6.147, 11.877], [3.457, 1.497, 5.171], [1.105, 9.689, 21.09], [4.609, 1.915, 21.299], [9.906, 5.742, 18.687], [9.58, 1.786, 15.414], [4.559, 0.806, 17.5], [8.108, 0.443, 22.679], [6.348, 3.314, 19.453], [8.104, 9.689, 21.092], [4.66, 5.926, 17.334], [7.906, 5.883, 16.69], [2.79, 3.268, 19.472], [6.356, 6.85, 23.11], [8.171, 4.67, 18.951], [4.607, 0.441, 22.678], [9.832, 2.184, 17.436], [7.997, 9.698, 18.951], [3.004, 7.34, 17.6], [2.856, 8.28, 21.575], [9.856, 3.033, 21.595], [9.854, 4.407, 23.064], [2.857, 1.593, 23.114], [6.355, 7.304, 17.46], [6.356, 8.28, 21.575], [1.218, 9.706, 18.965], [2.849, 1.934, 17.859], [6.315, 1.979, 17.796], [4.552, 5.765, 15.223], [4.638, 4.647, 18.954], [4.627, 9.91, 18.986], [8.105, 5.699, 22.689], [4.605, 5.7, 22.689], [6.327, 8.477, 19.417], [9.855, 6.849, 23.11], [6.354, 9.654, 23.042], [7.938, 8.528, 17.35], [2.854, 4.407, 23.064], [6.357, 3.032, 21.596], [4.01, 9.983, 14.676], [4.532, 3.23, 17.617], [0.797, 0.894, 17.956], [1.106, 5.699, 22.688], [2.662, 5.758, 18.838], [4.604, 4.44, 21.11], [1.107, 0.443, 22.678], [8.085, 3.341, 17.483], [7.726, 3.145, 13.986], [1.315, 8.463, 17.393], [1.105, 4.441, 21.108], [6.356, 4.408, 23.063], [8.106, 4.442, 21.109], [2.912, 8.489, 19.455], [1.106, 1.918, 21.299], [9.859, 9.652, 23.043], [2.855, 6.849, 23.108], [2.866, 0.488, 19.267], [4.606, 7.163, 21.293], [1.105, 7.163, 21.291], [9.856, 8.278, 21.575], [9.92, 4.293, 14.955], [10.196, 7.082, 15.622], [2.858, 3.032, 21.595], [9.857, 1.592, 23.117], [8.106, 7.162, 21.292], [8.108, 1.917, 21.3], [9.882, 3.193, 19.411], [6.366, 0.51, 19.194], [1.028, 4.578, 19.004], [6.359, 1.592, 23.117], [2.857, 9.654, 23.043], [1.134, 3.48, 17.306], [9.862, 8.861, 19.399], [4.601, 9.688, 21.09], [2.822, 6.843, 15.699], [9.919, 7.601, 17.73], [4.649, 8.547, 17.468], [1.633, 4.107, 15.252], [1.33, 8.09, 15.311], [8.448, 0.794, 17.825], [5.882, 7.29, 15.413], [5.722, 4.126, 15.373], [6.51, 5.813, 18.949], [6.421, 7.021, 13.401], [5.091, 5.794, 13.194], [8.985, 5.908, 15.268], [2.468, 1.627, 15.781], [6.578, 1.65, 15.804], [5.7, 9.186, 14.959], [7.991, 0.369, 15.335], [2.638, 0.466, 14.429]]}, "run_times": ["melt and quench of 2 cells with the learned potential PET-MAD, 64 runs (161 atoms): 2,026 to 5,312 s each on 4 vCPUs (AMD EPYC, Intel Xeon).", "r²SCAN relaxation, 128 runs (161 atoms): 101 to 1,311 s each on 16 vCPUs (AMD EPYC, Intel Xeon).", "HSE06 single point, 4 runs (161 atoms): 416 to 1,036 s each on 16 vCPUs (AMD EPYC, Intel Xeon)."]}